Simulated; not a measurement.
{"material": "rutile TiO₂ with 1 Be for Ti and 1 W for Ti in 8 formula units, in the lowest arrangement found, stress-free", "wanted": "its energy against competing phases", "series": ["rutile TiO₂ with 1 Be for Ti in 8 formula units, made neutral, in the lowest arrangement found, stress-free: what makes it neutral changes", "rutile TiO₂ with 1 M for Ti and 1 W for Ti in 8 formula units, in the lowest arrangement found, stress-free: M changes", "rutile TiO₂ with n times 1 Be for Ti and 1 W for Ti, in the lowest arrangement found, stress-free: the share changes"], "method": "Plane-wave PAW DFT in VASP 6.6.1 (a patched build, r10), at 0 K and without spin, in a neutral periodic cell, Ti₆BeWO₁₆. It has a cutoff of 600 eV, mostly the GW potentials, a correction for Pulay stress, and 16 k-points, moved a quarter of a step off Γ. The learned potential PET-MAD relaxed all 4 distinct arrangements of the added and missing atoms. It then searched for distortions from 37 shaken starts, and PBEsol relaxed its lowest 3 minima and went on from the lowest. Each functional relaxed the atoms and the lattice itself, and went on downhill wherever a vibration at Γ was unstable, alone or with a strain, whose stiffness was taken from the learned potential. So only distortions with this cell's period were tried. Each other phase has its own search and relaxations, in a cell and on a k-mesh of its own. The α-PbO₂-type cell had no test of its vibrations in DFT. HSE06's energies are for the r²SCAN+rVV10 structures, as PBEsol's on a fine k-mesh plus the hybrid's change from it on a coarse one.", "definitions": "A formula unit is that of the undoped host, TiO₂, with its share of any added or missing atoms. Energies have no zero-point or thermal part, and no surfaces. A cell's framework is the bonds of the cations on Ti's sites, up to 1.3 times each one's mean length. The cell counts as its phase while it keeps most of the ideal framework's bonds, gains few others, and keeps roughly its shape, so it may be tilted, distorted, or rebuilt around a dopant. Coordinations are Hoppe's effective ones.", "known_errors": ["Against measurements, where the first method is judged by marks that were set beforehand.", "The enthalpy from undoped rutile to anatase, brookite and α-PbO₂-type TiO₂, in r²SCAN+rVV10, PBEsol, the LDA and HSE06: 3 changes are off by 169%, 287%, 240% and 305% of their mean size (mark 50%); the sign is right in 0, 0, 0 and 0 of 3 (mark 100%). That misses.", "Every method here puts undoped anatase, brookite and α-PbO₂-type TiO₂ below rutile, though all three are measured to lie above it.", "In four cases, finer k-meshes moved these energies by up to 1.5 meV per formula unit (6% of that difference), and HSE06's by up to 4 meV (1% of that one).", "A doped cell is one arrangement, and not an average over them. So the arrangement, and the cell's shape, can decide the sign of a change, and of a trend with the share.", "The learned potential slightly favours polar forms. Of the first 135 cells that were searched again from another seed, two ended lower, by 1 and 4 meV per formula unit. "], "doubts": ["Some of these results are doubtful; see the notes after them."], "the anatase phase's energy over the rutile one's, in meV per formula unit": {"r²SCAN+rVV10": 29.8, "PBEsol": -10.6, "LDA": 11.9, "HSE06": -43.7, "methods_agree_on_the_sign": "no"}, "the α-PbO₂-type phase's energy over the rutile one's, in meV per formula unit": {"r²SCAN+rVV10": -23.9, "PBEsol": -17.6, "LDA": -33.6, "HSE06": 2.7, "methods_agree_on_the_sign": "no"}, "changes": {"from": "rutile TiO₂, stress-free", "the anatase phase's energy over the rutile one's, in meV per formula unit": {"r²SCAN+rVV10": 34.1, "PBEsol": 52.2, "LDA": 46.5, "HSE06": 47.6, "methods_agree_on_the_sign": "yes"}, "the α-PbO₂-type phase's energy over the rutile one's, in meV per formula unit": {"r²SCAN+rVV10": 2.7, "PBEsol": 4.8, "LDA": -5.1, "HSE06": 8.9, "methods_agree_on_the_sign": "no"}}, "each_phase_in_r²SCAN+rVV10": {"rutile": {"space_group": "P1", "a_b_c_A": [4.677, 4.593, 2.928], "volume_per_formula_unit_A3": 31.45, "mean_bond_A_and_coordination": {"Ti": [1.931, 5.4], "W": [1.895, 5.4], "Be": [1.636, 3.7]}, "framework's_bonds": {"ideal": 48, "lost": 3, "new": 1}, "largest_shift_from_an_ideal_site_A": 1.52, "HSE06_gap_eV": 3.78}, "anatase": {"space_group": "P1", "a_b_c_A": [3.769, 3.793, 9.507], "volume_per_formula_unit_A3": 33.97, "mean_bond_A_and_coordination": {"Ti": [1.94, 5.8], "Be": [1.574, 3.0], "W": [1.901, 5.7]}, "framework's_bonds": {"ideal": 48, "lost": 3, "new": 0}, "largest_shift_from_an_ideal_site_A": 0.87, "HSE06_gap_eV": 3.7}, "α-PbO₂-type": {"space_group": "P1", "a_b_c_A": [4.525, 5.546, 4.882], "volume_per_formula_unit_A3": 30.63, "mean_bond_A_and_coordination": {"Be": [1.655, 3.8], "Ti": [1.938, 5.5], "W": [1.899, 5.6]}, "framework's_bonds": {"ideal": 48, "lost": 3, "new": 1}, "largest_shift_from_an_ideal_site_A": 1.3, "HSE06_gap_eV": 3.79}}, "notes_on_the_results": {"doubts": ["The rutile cell is partly rebuilt, since its framework has 1 bond that the ideal phase lacks.", "The α-PbO₂-type cell is partly rebuilt, since its framework has 1 bond that the ideal phase lacks."]}, "run_times": ["a search with the learned potential PET-MAD, 3 runs (24 atoms): 134 to 163 s each on 16 vCPUs (AMD EPYC).", "PBEsol relaxation in VASP, 15 runs (24 atoms): 80 to 1,205 s each on 16 vCPUs (AMD EPYC).", "PBEsol forces on displaced atoms in VASP, 18 runs (24 atoms): 638 to 1,427 s each on 16 vCPUs (AMD EPYC, Intel Xeon).", "r²SCAN+rVV10 relaxation in VASP, 4 runs (24 atoms): 401 to 1,249 s each on 16 vCPUs (AMD EPYC).", "PBEsol permittivity and Born charges by perturbation theory in VASP, 3 runs (24 atoms): 589 to 2,859 s each on 16 vCPUs (AMD EPYC).", "r²SCAN+rVV10 forces on displaced atoms in VASP, 15 runs (24 atoms): 464 to 1,360 s each on 16 vCPUs (AMD EPYC, Intel Xeon).", "r²SCAN+rVV10 relaxation under constant forces in VASP, 2 runs (24 atoms): 1,057 to 1,123 s each on 16 vCPUs (AMD EPYC, Intel Xeon).", "r²SCAN+rVV10 levels on a fine mesh in VASP (24 atoms): 562 s on 16 vCPUs (AMD EPYC).", "PBEsol relaxation under constant forces in VASP, 2 runs (24 atoms): 296 to 471 s each on 16 vCPUs (AMD EPYC).", "PBEsol levels on a fine mesh in VASP, 4 runs (24 atoms): 202 to 383 s each on 16 vCPUs (AMD EPYC, Intel Xeon).", "LDA relaxation in VASP, 3 runs (24 atoms): 183 to 471 s each on 16 vCPUs (AMD EPYC, Intel Xeon).", "LDA forces on displaced atoms in VASP, 8 runs (24 atoms): 142 to 846 s each on 16 vCPUs (AMD EPYC, Intel Xeon).", "LDA permittivity and Born charges by perturbation theory in VASP (24 atoms): 2,304 s on 16 vCPUs (AMD EPYC).", "LDA relaxation under constant forces in VASP, 2 runs (24 atoms): 337 to 419 s each on 16 vCPUs (AMD EPYC).", "LDA levels on a fine mesh in VASP (24 atoms): 198 s on 16 vCPUs (Intel Xeon).", "HSE06 single point in VASP, 3 runs (24 atoms): 764 to 1,039 s each on 32 vCPUs (AMD EPYC).", "dielectric-dependent hybrid single point in VASP (24 atoms): 475 s on 32 vCPUs (AMD EPYC).", "a search with the learned potential PET-MAD (24 atoms): 158 s on 32 vCPUs (Intel Xeon)."]}